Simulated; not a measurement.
{"formula": "GeAsP", "space_group": "P2_1", "property": "Seebeck coefficient against doping and temperature", "of": {"carriers": "electrons"}, "method": {"name": "Boltzmann equation at a constant relaxation time, on r²SCAN's bands with spin–orbit coupling and without rVV10", "program": "The DFT code and BoltzTraP2 26.3.1", "known_error": "In our only tests with gaps over 1 eV in r²SCAN, on three oxides and TiCoSb, whose gaps reach 2.2 eV, it fell short of all 14 measured coefficients, typically by a third."}, "notes": ["BoltzTraP2 interpolated the bands from 602 k-points that symmetry leaves distinct, and misses further points near the edges by about 3 meV.", "Each mass is that of one parabolic band with as many electrons and the same conductivity or Seebeck coefficient. Those are of the electrons alone, and count the undoped crystal's own among them.", "The values without an axis are for grains of all orientations side by side. In so low a symmetry the axes are the conductivity's principal ones, which are found anew at each doping and temperature.", "While one sign of carrier conducts, the coefficient depends on how the relaxation time changes with energy, and not on its length. The second set of values has scattering in proportion to the density of states, which in doped crystals missed measurements by more, nearly always falling short, and sometimes had the wrong sign.", "Doping only moves the Fermi level in the static crystal's bands, which is crude at 10²¹ per cm³. Phonon drag and polarons are left out, and whether the crystal can be so doped or so heated isn't calculated."], "caution": "Some of these results are doubtful; see the notes after them.", "values": {"net_doping_per_cm3": [1e+18, 1e+19, 1e+20, 1e+21], "seebeck_coefficient_microvolt_per_K": {"300 K": [-441, -251, -96, -33], "600 K": [-543, -346, -166, -66], "900 K": [-592, -408, -221, -97]}, "seebeck_coefficient_with_scattering_by_density_of_states_microvolt_per_K": {"300 K": [-362, -182, -61, 14], "600 K": [-474, -280, -112, 11], "900 K": [-527, -336, -152, -5]}, "seebeck_coefficient_by_axis_microvolt_per_K": {"best conducting": {"300 K": [-441, -251, -96, -31], "600 K": [-543, -346, -166, -62], "900 K": [-586, -407, -220, -91]}, "second": {"300 K": [-442, -251, -96, -35], "600 K": [-542, -346, -166, -70], "900 K": [-595, -409, -223, -101]}, "third": {"300 K": [-442, -252, -96, -34], "600 K": [-542, -346, -166, -69], "900 K": [-596, -409, -222, -100]}}, "conductivity_over_relaxation_time_1e18_per_ohm_m_s": {"300 K": [0.098, 0.97, 9.3, 72], "600 K": [0.093, 0.92, 8.9, 69], "900 K": [0.088, 0.86, 8.3, 64]}, "conductivity_over_relaxation_time_by_axis_1e18_per_ohm_m_s": {"best conducting": {"300 K": [0.12, 1.1, 11, 84], "600 K": [0.11, 1.1, 10, 79], "900 K": [0.1, 1.0, 9.7, 73]}, "second": {"300 K": [0.09, 0.9, 8.6, 67], "600 K": [0.085, 0.85, 8.2, 64], "900 K": [0.081, 0.79, 7.7, 60]}, "third": {"300 K": [0.089, 0.88, 8.5, 65], "600 K": [0.084, 0.84, 8.1, 62], "900 K": [0.08, 0.78, 7.6, 58]}}, "undoped_seebeck_coefficient_microvolt_per_K": {"600 K": -241, "900 K": -171}, "undoped_seebeck_coefficient_with_scattering_by_density_of_states_microvolt_per_K": {"600 K": -661, "900 K": -483}, "undoped_seebeck_coefficient_by_axis_microvolt_per_K": {"best conducting": {"600 K": -59, "900 K": -35}, "second": {"600 K": -331, "900 K": -252}, "third": {"600 K": -448, "900 K": -308}}, "undoped_conductivity_over_relaxation_time_1e18_per_ohm_m_s": {"600 K": 0.00022, "900 K": 0.016}, "undoped_conductivity_over_relaxation_time_by_axis_1e18_per_ohm_m_s": {"best conducting": {"600 K": 0.0003, "900 K": 0.021}, "second": {"600 K": 0.00019, "900 K": 0.013}, "third": {"600 K": 0.00018, "900 K": 0.013}}, "undoped_carriers_of_each_sign_per_cm3": {"600 K": 1500000000000000.0, "900 K": 1.2e+17}, "fermi_level_above_the_conduction_band_bottom_eV": {"300 K": [-0.06, 0.01, 0.11, 0.42], "600 K": [-0.19, -0.06, 0.09, 0.39], "900 K": [-0.34, -0.16, 0.05, 0.36]}, "conductivity_mass_in_electron_masses": {"300 K": [0.29, 0.29, 0.3, 0.39], "600 K": [0.3, 0.3, 0.32, 0.41], "900 K": [0.33, 0.33, 0.34, 0.44]}, "seebeck_mass_in_electron_masses": {"300 K": [0.67, 0.69, 0.74, 1.1], "600 K": [0.73, 0.74, 0.76, 1.1], "900 K": [0.8, 0.8, 0.83, 1.2]}, "highest_power_factor_over_relaxation_time_1e10_W_per_m_K2_s": {"300 K": 8.9, "600 K": 30, "900 K": 60}, "doping_at_that_power_factor_per_cm3": {"300 K": 6e+19, "600 K": 1e+21, "900 K": 1e+21}, "seebeck_coefficient_at_that_power_factor_microvolt_per_K": {"300 K": -122, "600 K": -66, "900 K": -97}, "with_a_coefficient_of_at_least_100_microvolt_per_K": {"highest_power_factor_over_relaxation_time_1e10_W_per_m_K2_s": {"600 K": 26, "900 K": 59}, "doping_at_that_power_factor_per_cm3": {"600 K": 2e+20, "900 K": 9e+20}, "seebeck_coefficient_at_that_power_factor_microvolt_per_K": {"600 K": -122, "900 K": -100}}, "gap_of_these_bands_eV": 1.09}, "structure": {"cell": {"a": 5.103, "b": 5.104, "c": 5.177, "beta": 89.97}, "sites": [["Ge", "2a", 0.2452, 0, 0.0001], ["As", "2a", 0.4068, 0.6559, 0.2918], ["P", "2a", 0.0837, 0.3329, 0.2686]], "relaxed_in": "r²SCAN+rVV10", "starting_structure": "a calculated one from the Alexandria database"}, "ground_state": {"method": "r²SCAN+rVV10", "program": "dft", "energy_above_hull_meV_per_atom": 23, "magnetic_order": "none"}, "notes_on_the_results": {"notes": ["The undoped crystal's own electrons and holes change the coefficient by 10 μV/K or more up to 10¹⁸ per cm³ at 900 K, and the second set's often at heavier doping and lower temperature too. Those values hang on the gap, and on giving electrons and holes the same relaxation time. r²SCAN usually makes a gap too narrow. HSE06 gives these bands a gap of 1.42 eV.", "The bands have a gap of 1.09 eV, against a gap of 1.12 eV without spin–orbit coupling.", "Within 0.3 eV of their bottom, the conduction bands have minima at a point near k = (0.26, 0.26, 0) (4 valleys, in one spin–orbit branch) and at a point near k = (0.26, 0.26, 0) (4 valleys, in one spin–orbit branch, 0.03 eV higher). Here k is in the reciprocal axes of the conventional cell. Valleys with a barrier of under 15 meV between them count as one. Where the coupling parts the spins, a valley that is named for a point may lie beside it.", "The undoped values hang on the gap, and the coefficient above all on the assumption that electrons and holes have the same relaxation time. At 600 K they hold only for a perfect crystal, since a real one's defects can outnumber so few carriers. At 600 K the coefficient can be tens of μV/K off, since the sums count no state over 18 kT from the Fermi level. At 300 K the gap is too wide for the sums to give them.", "The highest power factor is sought among the dopings of 10¹⁷ to 10²¹ per cm³ that give the coefficient the carriers' own sign, and leave the Fermi level within 0.5 eV of the gap. At 600 and 900 K it is still rising at one of those limits. At 600 and 900 K its coefficient is under 100 μV/K in size, so the carriers' own conduction of heat would leave a poor thermoelectric.", "The remaining notes are on the crystal's structure and ground state.", "At its size, the gap in r²SCAN+rVV10 is typically 20 to 40% too narrow, by our tests, and can be under half the real one."]}, "run_times": {"this_property": ["r²SCAN single point, 2 runs (6 atoms): 9 s (90 k-points) and 12 s (250 k-points) on 4 vCPUs (AMD EPYC).", "r²SCAN single point with band energies, 3 runs (6 atoms, 90 k-points): from 10 s (bands at 54 k-points) to 15 s (bands at 135 k-points) on 4 vCPUs (AMD EPYC), summing to 39 s.", "r²SCAN+SOC single point with band energies, 3 runs (6 atoms, 90 k-points): from 16 s (bands at 78 k-points) to 32 s (bands at 299 k-points) on 16 vCPUs, summing to 67 s.", "BoltzTraP2, band interpolation and Boltzmann transport (6 atoms, 18 bands, 602 irreducible k-points): 8 s on 4 vCPUs (Intel Xeon).", "BoltzTraP2, band interpolation and search for valleys (6 atoms, 18 bands, 602 irreducible k-points): 5 s on 4 vCPUs (Intel Xeon).", "Together these used 23 vCPU-minutes."]}}